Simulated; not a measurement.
{"formula": "Ba6Au2Al", "space_group": "Fmmm", "property": "Bader charges", "method": {"name": "r²SCAN+rVV10, with Bader's analysis of the density", "program": "our DFT code", "known_error": "In our tests on over 100 crystals, our DFT code's and VASP's mean charges of an element differed by 0.01 e in the median, and by about 0.3 e at most, in perchlorates, where our DFT code's match a calculation with all the electrons."}, "notes": ["Sites are numbered by element in the order of the structure's list, and are given only where an element's atoms differ by 0.05 e or more.", "A Bader charge is not an oxidation state: in a salt it's usually smaller, and in an alloy it also counts how the atoms share the space.", "Our own script averages the atoms' charges, and gives any maximum of the density on a bond between two like atoms of a non-metal or metalloid to those atoms.", "Electrons between the atoms, as in an electride, count as an atom's unless the density has a maximum there.", "The values leave out spin–orbit coupling."], "caution": "The crystal's structure or ground state is in some doubt; see the notes after the results.", "values": {"mean_charges_e": {"Ba": 0.81, "Au": -1.67, "Al": -1.54}, "charges_of_unlike_sites_e": {"Ba1": 0.86, "Ba2": 0.79}, "mean_basin_volumes_Å3": {"Ba": 40.6, "Au": 44.1, "Al": 46.5}}, "structure": {"cell": {"a": 5.77, "b": 15.226, "c": 17.216}, "sites": [["Ba", "8h", 0, 0.3712, 0], ["Ba", "16m", 0, 0.1215, 0.171], ["Au", "8i", 0, 0, 0.3409], ["Al", "4a", 0, 0, 0]], "relaxed_in": "r²SCAN+rVV10", "starting_structure": "a calculated one from the Alexandria database"}, "ground_state": {"method": "r²SCAN+rVV10", "program": "our DFT code", "energy_above_hull_meV_per_atom": 24, "magnetic_order": "none"}, "notes_on_the_results": {"notes": ["The remaining notes are on the crystal's structure and ground state.", "No moments are counted, by the atomic spheres and the net moment, but the run that gives the ground state's energy is spin-polarised, which the real crystal may not be. Its spin density's absolute value adds up to 0.06 μB per atom. Other results here may be for a state without spin."]}, "run_times": {"this_property": ["Our DFT code, r²SCAN+rVV10 single point with Bader charges, 2 runs (9 atoms, 324 k-points, spin-polarised): 2.0 to 2.5 min each on 16 vCPUs (AMD EPYC)."]}}